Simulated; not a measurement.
{"formula": "V7Ge", "space_group": "I4/mmm", "property": "phonon-limited electrical resistivity", "method": {"name": "An attempt at harmonic phonons and their coupling to each spin's electrons by linear response in PBEsol, without spin–orbit coupling", "program": "dft", "known_error": "It leaves out magnons and disorder of the spins, and in our tests it gave 0.24 to 0.79 times the measured resistivities of seven magnets that are ordered at 300 K, and Fe's current a polarisation of 21%, against 77% measured in a film (arXiv:2412.20531)."}, "notes": ["It's in PBEsol since we don't run r²SCAN's linear response on magnets."], "caution": "The crystal's structure or ground state is in some doubt; see the notes after the results.", "values": {"resistivity_300K_microohm_cm": null}, "structure": {"cell": {"a": 4.239, "c": 12.024}, "sites": [["V", "2a", 0, 0, 0], ["V", "4e", 0, 0, 0.2492], ["V", "8g", 0, 0.5, 0.1307], ["Ge", "2b", 0, 0, 0.5]], "relaxed_in": "r²SCAN", "starting_structure": "a calculated one from the Alexandria database"}, "ground_state": {"method": "r²SCAN", "program": "dft", "energy_above_hull_meV_per_atom": 55, "magnetic_order": "antiferromagnetic"}, "notes_on_the_results": {"notes": ["No value is given. PBEsol loses its moments, so the response would be of another state than the ground state's. Either state may be the real one.", "The remaining notes are on the crystal's structure and ground state.", "The crystal lies 55 meV per atom above another structure of this formula, one built by analogy with a form of V₆CrGe, in space group Pm-3.", "Only some starts reach its moments, and DFT often gives such a metal moments that the real one lacks, so this one's may not be real.", "In its magnetic order, a distortion strains the crystal by up to 0.6% and shifts atoms by up to 0.02 Å, which is averaged out in the structure that is given."]}, "run_times": {"this_property": ["PBEsol single point (16 atoms, 60 k-points, spin-polarised): 25 s on 4 vCPUs (Intel Xeon).", "PBEsol single point, 2 runs (16 atoms, 480 k-points): 18 s and 53 s (spin-polarised) on 16 vCPUs (Intel Xeon).", "PBEsol relaxation (16 atoms, 200 k-points, 6 steps): 9 s on 16 vCPUs (AMD EPYC).", "Together these used 23 vCPU-minutes."]}}